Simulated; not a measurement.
{"formula": "Sc2RhZn16", "space_group": "R3m", "property": "plasma frequency and Fermi velocity", "method": {"name": "r²SCAN", "program": "The DFT code and BoltzTraP2 26.3.1", "known_error": "In our tests on 28 metals, its plasma frequencies missed the measured ones by 13% in the median and were mostly too high, most of all in the magnets Fe and FeSn, at 1.7 and 2.6 times the measured."}, "notes": ["BoltzTraP2 interpolated the bands from 1794 irreducible k-points. The sums over the Fermi surface are at 300 K, without spin–orbit coupling. The plasma frequency is Drude's, unscreened. All electrons are taken to have one mean free path λ, which isn't calculated. Correlations that make electrons heavier are left out."], "structure": {"cell": {"a": 8.735, "c": 12.81}, "sites": [["Sc", "3a", 0, 0, 0], ["Sc", "3a", 0, 0, 0.3408], ["Rh", "3a", 0, 0, 0.5636], ["Zn", "3a", 0, 0, 0.7665], ["Zn", "9b", 0.1652, 0.8348, 0.1449], ["Zn", "9b", 0.1654, 0.8346, 0.496], ["Zn", "9b", 0.175, 0.825, 0.8463], ["Zn", "18c", 0.0398, 0.3724, 0.3279]], "relaxed_in": "r²SCAN", "starting_structure": "a calculated one from the Alexandria database"}, "values": {"plasma_frequency_eV": 3.26, "rms_fermi_velocity_1e5_m_per_s": 3.71, "resistivity_times_mean_free_path_1e-16_ohm_m2": 19.2, "lowest_plasma_frequency_eV": 2.97, "highest_plasma_frequency_eV": 3.78, "resistivity_times_mean_free_path_along_best_axis_1e-16_ohm_m2": 14.9, "resistivity_times_mean_free_path_along_worst_axis_1e-16_ohm_m2": 22.5}, "ground_state": {"method": "r²SCAN", "program": "dft", "energy_above_hull_meV_per_atom": 33, "magnetic_order": "none"}, "notes_on_the_results": {"notes": ["The plasma frequency is 2.97 eV in the ab plane and 3.78 along c, with a root mean square of 3.26. On their own k-mesh, these sums have 0.44 states per eV and atom at the Fermi level.", "The resistivity times λ is 22.5 × 10⁻¹⁶ Ω m² in the ab plane and 14.9 along c, with a harmonic mean of 19.2."]}, "run_times": {"this_property": ["r²SCAN single point with band energies, 9 runs (19 atoms, 175 k-points): from 27 s (bands at 44 k-points) to 6.8 min (bands at 1,794 k-points) on 16 vCPUs, summing to 17 min.", "BoltzTraP2, band interpolation and Boltzmann transport, 5 runs (19 atoms): from 3 s (5 bands, 44 irreducible k-points) to 23 s (7 bands, 1,794 irreducible k-points) on 4 vCPUs (Intel Xeon), summing to 41 s.", "Together these used 4.7 vCPU-hours."]}}